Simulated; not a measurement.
{"film": "hydrogenated amorphous silicon carbonitride (SiCN:H) with 39% H", "gas": "CO", "method": "Plane-wave PAW DFT in VASP 6.6.1, at Γ, in fixed periodic cells with one neutral molecule or atom of the gas. The learned potential PET-MAD-S 1.6, with D3, proposed the sites and paths, and chose the optimiser's steps. Any structure here was then relaxed on r²SCAN+rVV10's own forces, with a cutoff of 400 eV and VASP's standard PAW datasets for most non-metals. Those settings also gave the vibrations, and leave multiple bonds such as N₂'s about 1% too long. Energies are single points at those structures, with more accurate datasets and a cutoff of 600 eV, in r²SCAN+rVV10, rev-vdW-DF2, PBE0-D3(BJ) and r²SCAN. The last lacks long-range dispersion, and any of them may prefer another site or path than the first's. Spin is assumed to be absent. Energies have no zero-point or thermal term, unless they say so.", "cells": "The film is modelled by 5 periodic cells, with no surface, which were chosen from 12 for a low energy and a wide gap. Each was built from chosen groups, with no dangling bond, by Wooten, Winer and Weaire's bond switching on our own rough springs, at a chosen 1.9 g/cm³, so its chemistry is assumed, and a deposited film has more defects. The learned potential PET-MAD-S 1.6 then relaxed each, with or without a brief anneal, and kept whichever of 50 or more local disturbances lowered it, and r²SCAN+rVV10 relaxed it to zero stress. This case tried 5 of them, with their atoms relaxed again in VASP.", "check_against_measurements": "This case has no verdict of its own. r²SCAN+rVV10's medians, with zero-point energy, were compared with measurements by marks that were set beforehand. Plain, melt-quenched amorphous SiO₂ passes, against silica glass. For He, Ne, H₂, O₂, Ar and N₂ the barriers to diffusion are off by 0.11 eV (14%) on average, and the permeabilities, at 200 to 1,000 °C, by a factor of 5. With Kr too, the permeabilities' activation energies are off by 0.16 eV (19%). Ar's barriers are too high, and O₂'s and N₂'s too low. SiO₂ of ordinary density that was built by bond switching is too open: its permeabilities are about 30 times too high, and their activation energies just miss their mark of 25%. A looser set of four barriers to diffusion, whose real films may differ from these cells, is off by 44%, and misses its mark of 35%. He's in amorphous ZrSiO₄ is within 1%, and water's is too low by under 10% in SiO₂ and by about a quarter in porous SiCOH, but H₂'s in hydrogenated carbon is six times too high. Against membranes that probably have pores or defects, with no mark, the activation energies of He and H₂ in SiC:H are six to eight times too high, and in the most methylated SiCOH, He's is about 20% too high and CO₂'s a third of the measured one. So a deposited film may pass a gas far more easily than these cells do.", "known_errors": "These are of the barrier to permeation in r²SCAN+rVV10, with percentages of the values' mean size. A case's cells scatter by 0.42 eV (37%) on average, as a standard deviation, so a median of five is itself rough. In cells of 22 films, nearly all of light elements, eight k-points or single points in a second code (our DFT code) each moved it by under 0.01 eV (under 1%) on average. Relaxing at the final settings moved it by 0.02 eV (1%), mostly through one cell that fell by a fifth. In the learned potential, eight copies of the cell with one molecule lowered it by 0.04 eV (3%) on average, and by up to 0.12 eV, in the 20 that converged. A harder search from another seed gave the same value, to 0.03 eV, in 24 of 28 cells, a lower one in two, a higher one in one, and no path in one. ", "film_alone": {"atoms_in_a_cell": {"Si": 36, "N": 22, "C": 28, "H": 54}, "density_g_per_cm3": 1.9, "median_gap_at_Γ_eV": {"r²SCAN+rVV10": 3.89, "rev-vdW-DF2": 3.31, "PBE0-D3(BJ)": 5.46, "r²SCAN": 3.99}}, "definitions": "A cell's path is the lowest that was found on which the gas can go on without end, in any one direction, through the periodic film. A window is a narrow place between two voids, and a top is a maximum of the energy along a path. The barrier to permeation is the highest top's energy minus the free gas's, and is negative where the whole path lies below that. The barrier to diffusion is that top's energy minus the cell's lowest site's, for a gas that has come to equilibrium among the sites. The gas has to stay whole, with no new covalent bond, though it may bind to a metal's ion, and H₂O, NH₃, HF and H₂ to any cation. Nothing here includes pinholes, cracks, grain boundaries, pores wider than a cell or transport after a reaction, any of which can carry far more in a real film. The potential searched the windows, dropping any hop in which the gas reacts, and it alone shows that a path joins up. DFT converged those of its tops that could be the highest, and their rivals, and then relaxed to both sides of the highest. A ring is a loop of the film's bonds at that top. The gas is followed in straight lines from the top to the minima on both sides, and may cross the smallest ring well before or after the top, which counts only if that ring is still whole. A larger ring is also named if one was found around the gas at the top. A top's lowest vibration is taken for the one along the path, and is left out. The gas's vibrations are harmonic, with the film held. One whose force constant is negative or under 0.05 eV/Å² is listed as soft, and is raised to that wherever it's used. The film's strain energy is that of its atoms as they stand, with the gas taken away, minus the relaxed film's. Two of the film's atoms count as bonded up to 0.33 Å beyond their covalent radii's sum, but not a metal to a metal, Si or Ge, nor two cations that only share an edge. A bond is listed as broken or made only if their distance also changes by more than 0.5 Å.", "cells_with_a_value": 5, "doubts": ["Some of these results are doubtful; see the notes after them."], "median_barrier_to_permeation_eV": {"r²SCAN+rVV10": 0.37, "rev-vdW-DF2": 0.44, "PBE0-D3(BJ)": 0.31, "r²SCAN": 0.63}, "methods_with_dispersion_agree_on_that": {"on_the_sign": true, "spread_eV": 0.13, "as_a_percent_of_r²SCAN+rVV10's": 35}, "median_barrier_to_diffusion_eV": {"r²SCAN+rVV10": 0.56, "rev-vdW-DF2": 0.61, "PBE0-D3(BJ)": 0.5, "r²SCAN": 0.56}, "r²SCAN+rVV10's_medians_with_the_gas's_zero-point_energy_eV": {"permeation": 0.41, "diffusion": 0.56}, "rough_permeability": {"about": "By transition-state theory at each cell's highest top alone: (kT/h) × (q_top/q_gas) × exp(−E/kT) × L²/(3V) ÷ RT. E is the barrier to permeation with no zero-point energy, L the path's repeat and V the cell's volume. q_top is the partition function of the gas's vibrations there, less the lowest, and q_gas the free ideal gas's in a unit volume, both from the bottoms of their wells. Every method takes r²SCAN+rVV10's vibrations. For a dilute gas, the flux through a film is this times the difference in pressure, divided by the thickness. It leaves out other paths and tops, tunnelling, the film's own motion and any change in the film on heating. It's therefore uncertain by a power of ten at best, and by many where the barrier is high, the film is cold or the cells differ.", "median_log10_of_mol_per_m_s_Pa": {"25 °C": {"r²SCAN+rVV10": -22.2, "rev-vdW-DF2": -23.4, "PBE0-D3(BJ)": -21.1, "r²SCAN": -26.6}, "200 °C": {"r²SCAN+rVV10": -19.5, "rev-vdW-DF2": -20.4, "PBE0-D3(BJ)": -18.9, "r²SCAN": -22.3}, "400 °C": {"r²SCAN+rVV10": -18.1, "rev-vdW-DF2": -18.8, "PBE0-D3(BJ)": -17.7, "r²SCAN": -20.1}}, "r²SCAN+rVV10's_in_each_cell": {"25 °C": [-16.5, -23.0, -22.2, -21.5, -38.7], "200 °C": [-15.9, -20.1, -19.5, -19.2, -30.1], "400 °C": [-15.4, -18.6, -18.1, -18.0, -25.7]}}, "by_cell": {"cell 1": {"search": "The potential tried 71 windows and relaxed 14 hops among 54 sites, in 13,038 force calls. The path repeats after 11.6 Å. DFT was run at 1 of its 5 tops, and at 0 of rival paths.", "highest_top": {"energy_above_the_free_gas_eV": {"r²SCAN+rVV10": 0.06, "rev-vdW-DF2": 0.11, "PBE0-D3(BJ)": 0.05, "r²SCAN": 0.28}, "r²SCAN+rVV10": {"it_is": "a converged saddle", "zero-point_energy_above_the_free_gas's_eV": 0.03, "gas's_wavenumbers_per_cm": [70, 130, 150, 210, 2150], "gas's_bonds_Å": [1.139], "nearest_contacts_Å": "O···H 2.32, C···H 2.38, C···H 2.57, O···H 2.64, C···H 2.83, O···H 2.94", "gas's_Bader_charge": -0.04, "from_its_centre_to_the_untouched_film's_nearest_atom_Å": 2.1, "film's_largest_move_Å": "H 0.83", "film's_strain_energy_eV": 0.16, "film's_bonds_changed": "none", "gas's_atoms_from_its_centre_Å": "O -0.23 0.02 0.43; C 0.30 -0.03 -0.58", "film's_atoms_within_4_Å_of_that_centre": "H -1.83 1.59 -0.15; H 2.12 -1.46 -0.03; H 0.96 -2.25 1.07; H -1.43 -0.21 -2.47; H 2.36 1.66 0.80; H 1.38 2.71 -0.25; C 1.92 -2.36 0.56; H 2.57 1.61 -0.96; C -2.42 1.87 -1.03; H -1.60 -2.56 -1.22; H -2.82 -1.09 1.25; C 2.38 2.27 -0.11; Si -2.77 0.34 -2.13; H -0.16 2.01 -3.07; N -2.98 -2.05 0.99; H 2.70 -2.43 1.32; H 0.40 -3.34 -1.96; Si -2.98 -2.45 -0.69"}}, "barrier_to_diffusion_eV": {"r²SCAN+rVV10": 0.34, "rev-vdW-DF2": 0.4, "PBE0-D3(BJ)": 0.35, "r²SCAN": 0.36}, "the_step_across_that_top_in_r²SCAN+rVV10": {"gas's_move_Å": 7.1, "film's_largest_move_Å": 0.1, "smallest_ring_found_that_the_gas_passes_through": "Si₁₂C₆N₆", "top_above_the_minima_on_its_two_sides,_at_the_relaxations'_settings_eV": [0.32, 0.34]}}, "cell 2": {"search": "The potential tried 71 windows and relaxed 20 hops among 43 sites, in 20,615 force calls. The path repeats after 11.3 Å. DFT was run at 1 of its 4 tops, and at 1 of rival paths.", "highest_top": {"energy_above_the_free_gas_eV": {"r²SCAN+rVV10": 0.41, "rev-vdW-DF2": 0.52, "PBE0-D3(BJ)": 0.39, "r²SCAN": 0.63}, "r²SCAN+rVV10": {"it_is": "a converged saddle", "zero-point_energy_above_the_free_gas's_eV": 0.04, "gas's_wavenumbers_per_cm": [140, 160, 210, 210, 2160], "gas's_bonds_Å": [1.138], "nearest_contacts_Å": "O···H 2.27, C···H 2.28, C···H 2.42, O···H 2.43, O···H 2.45, O···H 2.52", "gas's_Bader_charge": -0.03, "from_its_centre_to_the_untouched_film's_nearest_atom_Å": 1.81, "film's_largest_move_Å": "H 0.94", "film's_strain_energy_eV": 0.26, "film's_bonds_changed": "none", "gas's_atoms_from_its_centre_Å": "O 0.43 -0.21 -0.10; C -0.57 0.29 0.13", "film's_atoms_within_4_Å_of_that_centre": "H 0.45 -1.27 1.91; H 0.84 1.95 -1.14; H -1.76 -1.63 0.48; H 0.52 0.71 -2.37; H -0.51 -2.54 -0.33; H 0.06 1.95 1.78; H 1.38 0.86 2.22; C 0.55 1.78 -2.17; C -1.60 -2.45 -0.23; C 1.12 1.91 2.06; H 1.69 2.27 1.21; H -1.36 -1.24 -2.68; C 0.01 -1.69 2.81; H -1.04 -1.39 2.87; H -2.17 1.83 -1.86; Si -2.37 -1.94 -1.82; H 1.91 -3.15 0.32; H 1.33 2.18 -2.82; Si -1.11 2.47 -2.68; H -3.40 -0.93 -1.46; H 2.74 -1.12 2.45; H 0.52 -1.23 3.67; H 0.31 3.90 0.27"}}, "barrier_to_diffusion_eV": {"r²SCAN+rVV10": 0.72, "rev-vdW-DF2": 0.81, "PBE0-D3(BJ)": 0.72, "r²SCAN": 0.72}, "the_step_across_that_top_in_r²SCAN+rVV10": {"gas's_move_Å": 5.7, "film's_largest_move_Å": 0.2, "smallest_ring_found_that_the_gas_passes_through": "Si₁₃C₁₀N₃", "top_above_the_minima_on_its_two_sides,_at_the_relaxations'_settings_eV": [0.69, 0.54]}}, "cell 3": {"search": "The potential tried 72 windows and relaxed 24 hops among 35 sites, in 18,743 force calls. The path repeats after 11.1 Å. DFT was run at 4 of its 7 tops, and at 2 of rival paths.", "highest_top": {"energy_above_the_free_gas_eV": {"r²SCAN+rVV10": 0.37, "rev-vdW-DF2": 0.44, "PBE0-D3(BJ)": 0.31, "r²SCAN": 0.63}, "r²SCAN+rVV10": {"zero-point_energy_above_the_free_gas's_eV": 0.04, "gas's_wavenumbers_per_cm": [110, 140, 150, 250, 2160], "gas's_bonds_Å": [1.138], "nearest_contacts_Å": "C···H 2.17, O···H 2.24, C···H 2.28, C···H 2.39, O···H 2.40, C···H 2.48", "gas's_Bader_charge": -0.05, "from_its_centre_to_the_untouched_film's_nearest_atom_Å": 1.87, "film's_largest_move_Å": "H 0.64", "film's_strain_energy_eV": 0.23, "film's_bonds_changed": "none", "gas's_atoms_from_its_centre_Å": "O -0.44 0.10 -0.19; C 0.58 -0.14 0.26", "film's_atoms_within_4_Å_of_that_centre": "H 1.51 -0.65 -1.63; H -0.28 1.78 1.52; H -2.47 0.08 -1.13; H -0.50 -2.67 0.20; H 2.29 1.22 0.94; H 1.32 0.64 2.39; H -1.10 -2.30 -1.43; H 1.72 -2.14 1.19; C -0.48 -2.99 -0.85; C -0.18 2.86 1.37; C 2.10 -1.53 -1.90; H -1.45 0.51 2.83; C -3.32 -0.13 -0.47; N 0.87 2.89 -1.54; Si 1.23 3.23 0.17; C 2.72 2.21 0.78; H -3.40 -1.22 -0.36; Si -3.39 0.80 1.15; Si 1.23 -3.16 -1.57; H -1.08 0.68 -3.72; C -2.53 0.75 2.92; H 0.28 3.21 2.32"}}, "barrier_to_diffusion_eV": {"r²SCAN+rVV10": 0.56, "rev-vdW-DF2": 0.57, "PBE0-D3(BJ)": 0.5, "r²SCAN": 0.56}}, "cell 4": {"search": "The potential tried 73 windows and relaxed 58 hops among 57 sites, in 29,935 force calls. The path repeats after 11.6 Å. DFT was run at 1 of its 6 tops, and at 4 of rival paths.", "highest_top": {"energy_above_the_free_gas_eV": {"r²SCAN+rVV10": 0.32, "rev-vdW-DF2": 0.43, "PBE0-D3(BJ)": 0.29, "r²SCAN": 0.57}, "r²SCAN+rVV10": {"it_is": "a converged saddle", "zero-point_energy_above_the_free_gas's_eV": 0.04, "gas's_wavenumbers_per_cm": [120, 200, 200, 230, 2120], "gas's_bonds_Å": [1.142], "nearest_contacts_Å": "C···H 2.14, O···H 2.20, C···H 2.27, O···H 2.29, O···H 2.35, O···H 2.49", "gas's_Bader_charge": -0.06, "from_its_centre_to_the_untouched_film's_nearest_atom_Å": 2.0, "film's_largest_move_Å": "H 0.63", "film's_strain_energy_eV": 0.16, "film's_bonds_changed": "none", "gas's_atoms_from_its_centre_Å": "O -0.07 -0.44 -0.19; C 0.10 0.59 0.26", "film's_atoms_within_4_Å_of_that_centre": "H 2.18 0.20 -0.02; H -1.90 0.38 -1.10; H -0.73 -1.17 1.94; H 1.61 0.05 1.86; H -2.06 -1.57 -0.39; H 0.55 -2.67 -1.12; H 1.29 2.32 -1.28; N -1.41 -0.70 2.53; C -2.28 1.34 -1.44; C -3.01 -1.42 0.12; Si -2.87 -0.35 1.69; N -2.76 1.38 1.35; C 0.62 2.55 -2.12; Si -1.13 2.80 -1.54; H 0.71 1.73 -2.85; C 2.03 -0.05 2.86; Si 3.55 -0.29 -0.14; H -0.50 3.59 0.61; N 1.53 -2.75 1.90; H 0.59 -3.14 1.89; H 1.39 0.58 3.48; C 1.04 -3.60 -0.83; Si -3.50 1.85 -0.16; N -1.17 3.81 -0.13"}}, "barrier_to_diffusion_eV": {"r²SCAN+rVV10": 0.54, "rev-vdW-DF2": 0.61, "PBE0-D3(BJ)": 0.5, "r²SCAN": 0.54}, "the_step_across_that_top_in_r²SCAN+rVV10": {"gas's_move_Å": 4.9, "film's_largest_move_Å": 0.8, "smallest_ring_found_that_the_gas_passes_through": "Si₁₃C₇N₆", "top_above_the_minima_on_its_two_sides,_at_the_relaxations'_settings_eV": [0.47, 0.36]}}, "cell 5": {"search": "The potential tried 72 windows and relaxed 20 hops among 43 sites, in 19,382 force calls. The path repeats after 11.5 Å. DFT was run at 1 of its 4 tops, and at 0 of rival paths.", "highest_top": {"energy_above_the_free_gas_eV": {"r²SCAN+rVV10": 1.31, "rev-vdW-DF2": 1.4, "PBE0-D3(BJ)": 1.25, "r²SCAN": 1.56}, "r²SCAN+rVV10": {"it_is": "a converged saddle", "zero-point_energy_above_the_free_gas's_eV": 0.05, "gas's_wavenumbers_per_cm": [180, 200, 230, 290, 2140], "gas's_bonds_Å": [1.139], "nearest_contacts_Å": "C···H 2.02, O···H 2.14, C···H 2.18, O···H 2.25, O···H 2.36, O···H 2.40", "gas's_Bader_charge": -0.05, "from_its_centre_to_the_untouched_film's_nearest_atom_Å": 1.38, "film's_largest_move_Å": "H 1.18", "film's_strain_energy_eV": 0.69, "film's_bonds_changed": "none", "gas's_atoms_from_its_centre_Å": "O -0.49 -0.02 -0.05; C 0.65 0.03 0.07", "film's_atoms_within_4_Å_of_that_centre": "H 0.92 -0.30 -1.91; H -0.21 -1.71 1.41; H -0.96 1.12 1.70; H 0.49 1.94 1.11; H -0.59 0.48 -2.39; C -0.43 2.07 1.69; H -2.09 -1.35 -1.16; C 0.41 0.19 -2.72; C 0.20 -2.63 0.99; H -0.43 2.59 -1.57; N -1.58 -2.10 -1.62; Si -0.52 -3.15 -0.70; H 0.99 1.10 -2.95; H 2.59 -1.50 1.90; H 2.83 -2.10 -0.80; H -2.59 0.89 2.42; Si -1.41 3.32 0.72; C -1.08 3.34 -1.10; Si 2.05 -2.78 1.36; H 1.05 -0.96 3.48; H -0.22 -3.38 1.68; H -3.44 1.87 0.56; H 2.25 -1.86 -2.72"}}, "barrier_to_diffusion_eV": {"r²SCAN+rVV10": 1.68, "rev-vdW-DF2": 1.78, "PBE0-D3(BJ)": 1.64, "r²SCAN": 1.71}, "the_step_across_that_top_in_r²SCAN+rVV10": {"gas's_move_Å": 7.6, "film's_largest_move_Å": 0.4, "smallest_ring_found_that_the_gas_passes_through": "Si₁₂C₅N₇", "top_above_the_minima_on_its_two_sides,_at_the_relaxations'_settings_eV": [1.48, 1.69]}}}, "notes_on_the_results": {"doubts": ["The gas broke up or bonded to the film in 27 of the learned potential's 952 relaxations to a site. Those runs are left out. Many starts force it into tight places, so that share isn't a likelihood. Such a reaction could hold it more tightly, or carry it through in another form. A path also has to go round any hop in which it reacts, which can make the barrier far higher.", "Across cell 3's highest top the gas's centre moves only 0.5 Å, so there it only turns or shifts, and a lower path may avoid that."]}, "run_times": ["r²SCAN+rVV10 relaxation and vibrations of the free gas, in VASP (2 atoms): 667 s on 16 vCPUs (AMD EPYC).", "single points in r²SCAN+rVV10, then rev-vdW-DF2, then r²SCAN, then PBE0-D3(BJ), in VASP, 16 runs (2 to 142 atoms): 187 to 1,278 s each on 16 vCPUs (AMD EPYC, Intel Xeon).", "r²SCAN+rVV10 relaxation of the film alone, in VASP, 8 runs (140 atoms): 214 to 438 s each on 16 vCPUs (AMD EPYC, Intel Xeon).", "the search for sites and paths with the learned potential PET-MAD-S 1.6, 5 runs (142 atoms): 2,375 to 7,355 s each on 16 vCPUs (AMD EPYC, Intel Xeon).", "r²SCAN+rVV10 relaxation of the gas at a site, in VASP, 20 runs (142 atoms): 188 to 830 s each on 16 vCPUs (AMD EPYC, Intel Xeon).", "r²SCAN+rVV10 search for the saddle at a top, in VASP, 15 runs (142 atoms): 394 to 1,105 s each on 16 vCPUs (AMD EPYC, Intel Xeon).", "r²SCAN+rVV10 relaxations from both sides of the highest top, in VASP, 5 runs (142 atoms): 1,343 to 2,288 s each on 16 vCPUs (AMD EPYC, Intel Xeon).", "single points in r²SCAN+rVV10, in VASP, 10 runs (140 atoms): 209 to 366 s each on 16 vCPUs (AMD EPYC, Intel Xeon).", "r²SCAN+rVV10 vibrations of the gas in the held film, in VASP, 10 runs (142 atoms): 613 to 1,354 s each on 16 vCPUs (AMD EPYC, Intel Xeon)."]}